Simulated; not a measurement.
{"formula": "InGa2As3", "space_group": "Cc", "property": "point defect", "of": {"defect": "Tm on In's site"}, "method": {"name": "HSE06 supercell at one k-point, with the atoms held where r²SCAN+rVV10 left them after a search in PBEsol, and corrected for its size, with the 4f electrons of Tm held in the core, as many as Tm³⁺ has", "program": "VASP 6.6.1, with our DFT code for the band gap and the permittivities, and pydefect 0.10.1 for the correction", "known_error": "This sort of defect wasn't checked systematically, but donors' levels deeper than 0.1 eV were 0.3 eV from measured ones on average, and anion vacancies' 0.5 eV; any level at which the 4f shell of Tm gains or loses an electron is missing, and so is any charge that needs one."}, "notes": ["Charges from +2 to −2 were calculated, in a supercell of 48 atoms whose images lie 10.8 Å apart. There, at one mean-value k-point, away from Γ, VASP relaxed 14 defect structures with PBEsol, and then, with r²SCAN+rVV10, the best at each charge that the defect held. A relaxation stops, often at its first step in the second functional, once it is predicted to gain under 4 meV more in the first or 8 meV in the second, and that gain is counted. One that runs out of steps may have up to 50 meV left. The size correction (after Kumagai and Oba) uses a static permittivity of 14.3 to 14.4 by axis.", "VASP then ran HSE06 on one of the defect's structures and on the perfect cell, with the atoms held. Those are the states that were stable in r²SCAN or might become so, and the hybrid hasn't tested any other charge. The valence-band top is the perfect cell's highest level, moved by r²SCAN's step from its k-point to the true top, and the gap of 1.0 eV is HSE06's by our DFT code.", "The 4f electrons of Tm are held in the core, so any band edge, level or trapping that they would bring is left out.", "An electron that might trap itself beside it wasn't sought. Only the nearest neighbours are listed, so longer bonds may be left out."], "caution": "The crystal's structure or ground state is in some doubt; see the notes after the results.", "structure": {"cell": {"a": 7.085, "b": 12.295, "c": 7.073, "beta": 109.27}, "sites": [["In", "4a", 0, 0.086, 0], ["Ga", "4a", 0.0003, 0.417, -0.0001], ["Ga", "4a", 0.4992, 0.246, -0.0006], ["As", "4a", 0.364, 0.4071, 0.1102], ["As", "4a", 0.3675, 0.2399, 0.6302], ["As", "4a", 0.3918, 0.0817, 0.1321]], "relaxed_in": "r²SCAN+rVV10", "starting_structure": "a calculated one from the Alexandria database"}, "values": {"host_band_gap_eV": 1.01, "stable_charges": [0], "transition_levels": []}, "ground_state": {"method": "r²SCAN+rVV10", "program": "our DFT code", "energy_above_hull_meV_per_atom": 11, "magnetic_order": "none"}, "notes_on_the_results": {"notes": ["The defect is neutral at every Fermi level, with no level found in the gap. No positive state was found to be stable in the gap. No negative state was found to be stable in the gap.", "Counting from the valence-band top, the study from r²SCAN+rVV10's energies, in the same gap, has no level in the gap.", "At a charge of 0, it has 4 As at 2.69 to 2.72 Å, where In had 4 As at 2.62 Å.", "The remaining notes are on the crystal's structure and ground state.", "At its size, the gap in r²SCAN+rVV10 is typically 20 to 40% too narrow, by our tests, and can be under half the real one."]}, "run_times": {"this_property": ["Our DFT code, r²SCAN single point, 2 runs (12 atoms): 11 s (36 k-points) and 29 s (135 k-points) on 4 vCPUs (AMD EPYC).", "Our DFT code, r²SCAN single point with band energies (12 atoms, 100 k-points, bands at 150 k-points): 32 s on 16 vCPUs (AMD EPYC).", "Our DFT code, r²SCAN single point with band energies, 2 runs (12 atoms): 19 s (4×4×4 k-mesh, bands at 4 k-points) and 25 s (100 k-points, bands at 5 k-points) on 4 vCPUs (AMD EPYC).", "Our DFT code, HSE06 single point with band energies (12 atoms, 4×4×4 k-mesh, bands at 2 k-points): 3.1 min on 16 vCPUs (AMD EPYC).", "Our DFT code, r²SCAN DFPT Γ-point phonons, permittivity and Born charges with their ground state (12 atoms, 135 k-points, further k-points of its own for the field's response): 3.8 min on 16 vCPUs (AMD EPYC).", "pydefect, finite-size charge corrections, 14 runs: 2 to 3 s each on 4 vCPUs (AMD EPYC), summing to 35 s.", "Its runs, timed or not, include those on the perfect crystal, and the semilocal search for the defect's structures."]}}